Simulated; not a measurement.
{"formula": "Pd4BiSb", "space_group": "C2/m", "property": "optical response and colour of a metal", "method": {"name": "r²SCAN", "program": "dft", "known_error": "In our tests on 21 metals, its reflectance near 633 nm missed the measured one by 4 percentage points in the median, but by 19 to 28 in copper, TiN and AuAl₂, and in an earlier test by 38 in VN."}, "notes": ["The spectrum is that of independent particles, without local fields or spin–orbit coupling. The free electrons' damping isn't calculated, but taken as 0.1 eV. The transitions between bands are smeared by 0.1 eV, and their lifetimes, which would smooth peaks and dips, are left out.", "A reflectance is a flat surface's at normal incidence, and the colour is that of its mirror reflection in daylight. They and ε are means over polarisations. The film is free-standing and has that mean ε, and the sunlight is AM1.5G. The sphere is far smaller than the wavelength, and a value for a range is a mean over photon energy.", "The lowest plasmon is taken as the first energy at which ε₁ rises through zero with an ε₂ under 2, or under 5 if that zero is sharp. The strongest peak of energy loss can lie far higher. Over 8 eV ε₁ often grazes zero, so the plasmon can be many eV wide, and another zero could have counted. Its energy hasn't been tested against measurement."], "structure": {"cell": {"a": 9.127, "b": 3.622, "c": 7.021, "beta": 111.92}, "sites": [["Pd", "4i", 0.3267, 0, 0.1795], ["Pd", "4i", 0.3383, 0, 0.651], ["Bi", "2a", 0, 0, 0], ["Sb", "2c", 0, 0, 0.5]], "relaxed_in": "r²SCAN", "starting_structure": "a calculated one from the Alexandria database"}, "values": {"unscreened_plasma_energy_of_free_electrons_eV": 6.2, "least_unscreened_plasma_energy_over_polarisations_eV": 5.95, "polarisation_of_plasmon_and_onset": "none, as they are those of the mean ε", "lowest_plasmon_eV": 15.54, "interband_onset_eV": null, "reflectance_percent": {"450 nm": 53, "550 nm": 51, "633 nm": 56, "650 nm": 57}, "permittivity_at_633_nm": {"ε1": -4.8, "ε2": 15}, "interband_ε2": {"0.5 eV": 69, "0.75 eV": 33, "1 eV": 21, "1.25 eV": 19, "1.5 eV": 16, "2 eV": 14, "3 eV": 12, "5 eV": 7.9}, "plasmonic_quality_−ε1/ε2_at_633_nm": 0.31, "colour_CIELAB": {"L*": 77, "a*": 4, "b*": -1, "C*": 4}, "sunlight_absorbed_by_an_opaque_piece_percent": 35, "daylight_through_a_10_nm_film_percent": 29, "width_of_hyperbolic_range_eV": 0.0, "absorption_of_a_small_sphere_in_water_um2_per_um3": {"400 to 700 nm": 18, "700 to 1350 nm": 5.7}, "mean_interband_ε2_from_800_to_2500_nm": 28}, "ground_state": {"method": "r²SCAN", "program": "dft", "energy_above_hull_meV_per_atom": 81, "magnetic_order": "none"}, "notes_on_the_results": {"notes": ["The free electrons' plasma energy is 6.20 eV (6.5 at 6° from a, 6.1 along b and 6.0 nearly perpendicular to the ab plane). The mean ε₁ first rises through zero at 4.44 eV, but with an ε₂ of 7.7 that is too damped to count as a plasmon. The lowest zero that is sharp, or has little loss, is the plasmon at 15.54 eV.", "The mean ε₂ of the transitions between bands is already over 1 at 0.3 eV, the lowest energy that is looked at, so no onset is given. A clear window, in which it stays under 1 just above the plasmon, is looked for only where the plasmon lies under 5 eV.", "At 633 nm, depending on the polarisation, the reflectance runs from 55 to 59%, a contrast of 3 points by the unrounded values.", "The absorption of a small sphere of it in water has no strong, clear peak between 0.5 and 5 eV, but rises to 59 μm² per μm³ by 5 eV. The sphere's plasmon needs ε₁ near −3.5 and a small ε₂.", "From 4.35 eV to 5.30 eV, ε₁ is negative for one polarisation and positive for another. But to count as hyperbolic it has to be larger in size than ε₂ in both, and no such range is 0.05 eV wide. Within that stretch it comes nearest at 4.88 eV, where ε is −1.2 + 8.0i along b and 0.92 + 7.8i nearly perpendicular to the bc plane."]}, "run_times": {"this_property": ["r²SCAN single point with independent-particle optics (6 atoms, 576 k-points, 288-point k-mesh for the optics, 106 bands, k·p interpolation between the k-points): 74 s on 4 vCPUs (AMD EPYC)."]}}